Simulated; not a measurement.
{"formula": "V14MoAl", "space_group": "P4/mmm", "property": "Bader charges", "method": {"name": "r²SCAN, with Bader's analysis of the density", "program": "our DFT code", "known_error": "In our tests on over 100 crystals, our DFT code's and VASP's mean charges of an element differed by 0.01 e in the median, and by about 0.3 e at most, in perchlorates, where our DFT code's match a calculation with all the electrons."}, "notes": ["Sites are numbered by element in the order of the structure's list, and are given only where an element's atoms differ by 0.05 e or more.", "A Bader charge is not an oxidation state: in a salt it's usually smaller, and in an alloy it also counts how the atoms share the space.", "Our own script averages the atoms' charges, and gives any maximum of the density on a bond between two like atoms of a non-metal or metalloid to those atoms.", "Electrons between the atoms, as in an electride, count as an atom's unless the density has a maximum there."], "caution": "The crystal's structure or ground state is in some doubt; see the notes after the results.", "values": {"mean_charges_e": {"V": 0.11, "Mo": -1.06, "Al": -0.43}, "charges_of_unlike_sites_e": {"V1": 0.04, "V2": 0.06, "V3": 0.16, "V4": 0.07, "V5": 0.12}, "mean_basin_volumes_Å3": {"V": 13.0, "Mo": 18.8, "Al": 15.4}}, "structure": {"cell": {"a": 6.001, "c": 6.008}, "sites": [["V", "1a", 0, 0, 0], ["V", "1c", 0.5, 0.5, 0], ["V", "2e", 0, 0.5, 0.5], ["V", "2f", 0, 0.5, 0], ["V", "8r", 0.2456, 0.2456, 0.2446], ["Mo", "1b", 0, 0, 0.5], ["Al", "1d", 0.5, 0.5, 0.5]], "relaxed_in": "r²SCAN", "starting_structure": "a calculated one from the Alexandria database"}, "ground_state": {"method": "r²SCAN", "program": "our DFT code", "energy_above_hull_meV_per_atom": 45, "magnetic_order": "antiferromagnetic", "kind_of_order_is_decided_in_this_method": false}, "notes_on_the_results": {"notes": ["The remaining notes are on the crystal's structure and ground state.", "Another structure of this formula, one built by analogy with a form of V₁₄WAl, in space group Cmmm, lies 11 meV per atom below the crystal.", "The magnetic order is undecided, since the lowest states are too close to rank with confidence. DFT often gives a metal weak moments that the real one lacks, so this one's may not be real."]}, "run_times": {"this_property": ["Our DFT code, r²SCAN single point with Bader charges (16 atoms, 972 k-points, spin-polarised): 2.5 min on 16 vCPUs (AMD EPYC)."]}}